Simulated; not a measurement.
{"formula": "Na2PbVBr6", "space_group": "R3", "property": "relaxed structure and formation energy", "method": {"name": "r²SCAN+U+rVV10 (U = 1 eV on V)", "program": "dft", "known_error": "On oxides and halides with a U in our tests, it missed measured formation enthalpies by 0.03 eV per atom and volumes by 2% on average. Its competing phases and elements may have used any of our builds. Put on one zero, their energies agreed within 0.13 meV per atom in nine of ten, but about one magnetic run in fifty ended in another state."}, "notes": ["A learned potential took the relaxation's first steps, and DFT finished it. No distortion of lower symmetry was looked for, except any that an order of spins or orbitals brings, so the crystal may be unstable against one.", "The values with spin–orbit coupling rest on a further run, with no atom moved and the spins started along c. All the others leave it out. In our tests on four compounds of Pb, formation energies lay 0.12 eV per atom below measured enthalpies on average without the coupling, and 0.03 below with it.", "The hull is built from a list of measured and predicted phases of these elements, in the same method. Most of those were relaxed by a learned potential and then loosely by DFT, which in a few left the potential's cell as it was.", "The energies of the metals with a U, and of O₂, F₂ and Cl₂, each have a shift that is fitted to measured formation enthalpies.", "A label such as Na1 counts that element's sites, in the structure's order.", "The formation energy is relative to bcc Na, fcc Pb, V's fitted energy and solid Br₂.", "Our list of phases has no other structure of this formula, so none was compared.", "In our tests on five chlorides and bromides, the gap in r²SCAN with a U was up to 1.5 eV too narrow.", "With spin–orbit coupling a gap in r²SCAN+U+rVV10 is usually too narrow, so it needn't be nearer the real one than the gap without.", "r²SCAN+U+rVV10 can choose the wrong magnetic order, or give one to a crystal that really has none."], "caution": "Some of these results are doubtful; see the notes after them.", "structure": {"cell": {"a": 7.205, "c": 19.481}, "sites": [["Na", "3a", 0, 0, 0], ["Na", "3a", 0, 0, 0.4898], ["Pb", "3a", 0, 0, 0.1909], ["V", "3a", 0, 0, 0.6835], ["Br", "9b", 0.0132, 0.3654, 0.4244], ["Br", "9b", 0.0376, 0.662, 0.266]], "relaxed_in": "r²SCAN+U+rVV10 (U = 1 eV on V)", "before_relaxation": {"source": "a calculated one from the Alexandria database", "space_group": "R3", "cell": {"a": 7.343, "c": 19.635}, "sites": [["Na", "3a", 0, 0, 0], ["Na", "3a", 0, 0, 0.4896], ["Pb", "3a", 0, 0, 0.1944], ["V", "3a", 0, 0, 0.6869], ["Br", "9b", 0.0166, 0.3757, 0.4273], ["Br", "9b", 0.048, 0.6706, 0.2706]]}}, "values": {"formation_energy_eV_per_atom": -1.347, "energy_above_hull_meV_per_atom": 53, "band_gap_eV": 2.59, "gap_is_direct": false, "least_direct_gap_eV": 2.68, "density_g_per_cm3": 4.46, "volume_Å3_per_atom": 29.19, "magnetic_order": "ferromagnetic", "kind_of_order_is_decided_in_this_method": false, "net_moment_μB_per_formula_unit": 3.0, "formation_energy_with_spin_orbit_eV_per_atom": -1.316, "band_gap_with_spin_orbit_eV": 2.13, "dimensions_of_bonding": 3, "is_polar": true, "nearest_neighbours_Å": {"V–Br": 2.67, "Na–Br": 2.85, "Pb–Br": 2.97}, "neighbours": {"Na1": "6 Br (3 at 2.85 and 3 at 2.98 Å) [NaBr₆ octahedron, angles 79 to 101°]", "Na2": "6 Br (3 at 2.88 and 3 at 3.00 Å) [NaBr₆ octahedron, angles 75 to 102°]", "Pb": "6 Br (3 at 2.97 and 3 at 3.08 Å) [PbBr₆ octahedron, angles 84 to 98°]", "V": "6 Br (3 at 2.67 and 3 at 2.68 Å) [VBr₆ octahedron, angles 86 to 93°]", "Br1": "1 V at 2.67 Å, 2 Na at 2.88 and 2.98 Å and 1 Pb at 3.08 Å", "Br2": "1 V at 2.68 Å, 2 Na at 2.85 and 3.00 Å and 1 Pb at 2.97 Å"}, "shortest_distances_of_other_pairs_Å": {"Na–Pb": 3.72, "Na–V": 3.77}, "lowest_mixture_of_other_formulas": [{"formula": "NaBr", "space_group": "Fm-3m", "share_of_atoms": 0.4, "formation_energy_eV_per_atom": -1.8, "structure_is_from": "the Materials Project"}, {"formula": "PbBr2", "space_group": "Pnma", "share_of_atoms": 0.3, "formation_energy_eV_per_atom": -1.055, "structure_is_from": "the Materials Project"}, {"formula": "VBr2", "space_group": "P-3m1", "share_of_atoms": 0.3, "formation_energy_eV_per_atom": -1.209, "structure_is_from": "the Materials Project"}], "energy_above_that_mixture_meV_per_atom": 53}, "notes_on_the_results": {"notes": ["Through its 6 Br, Na1 shares a face with 1 Pb, edges with 3 V, and corners with 6 Na (Na–Br–Na 123 to 134°) and 3 Pb. Through its 6 Br, Na2 shares a face with 1 V, edges with 3 Pb, and corners with 6 Na (Na–Br–Na 123 to 134°) and 3 V. Through its 6 Br, Pb shares a face with 1 Na, edges with 3 Na, and corners with 3 Na and 6 V. Through its 6 Br, V shares a face with 1 Na, edges with 3 Na, and corners with 3 Na and 6 Pb.", "The magnetic order is undecided, since the lowest states are too close to rank with confidence. The spins lie 7.2 Å or more apart and hardly couple, so they would be paramagnetic at all but the lowest temperatures.", "The gap depends on the order: in r²SCAN+U+rVV10 and on the same k-points, another state, with opposed spins and no net moment, has a gap that is 0.21 eV wider.", "Occupations of the d shells' natural orbitals, out of 1 for each spin, with U = 1 eV on V: V, majority 0.99 × 3, 0.16 × 2 and minority 0.12 × 2, 0.03 × 3.", "The band gap is indirect, from the zone-boundary point k = (0, 0.5, 1) to the zone-boundary point k = (0.5, 0, 0.5). Both edges of the gap belong to the majority spin. The least direct gap within one spin lies at the zone-boundary point k = (0.5, 0, 0.5). Here k is in the reciprocal axes of the conventional cell."]}, "run_times": {"relaxation_and_ground_state": ["The learned potential PET-OMat, first guess at the structure, which DFT may not use (10 atoms): 9 s on 4 vCPUs (AMD EPYC).", "r²SCAN+U+rVV10 single point, 4 runs (10 atoms): from 18 s (50 k-points, light settings) to 25 s (50 k-points, spin-polarised, light settings) on 4 vCPUs (Intel Xeon), summing to 81 s.", "r²SCAN+U+rVV10 single point, 6 runs (spin-polarised): from 10 s (20 atoms, 25 k-points, light settings) to 1.8 min (20 atoms, 100 k-points) on 16 vCPUs (Intel Xeon), summing to 3.5 min.", "r²SCAN+U+rVV10 relaxation (10 atoms, 50 k-points, spin-polarised, 6 steps): 16 s on 16 vCPUs (Intel Xeon).", "r²SCAN+U+rVV10 single point with band energies, 2 runs (10 atoms, 200 k-points, spin-polarised): 21 s (bands at 14 k-points) and 36 s (bands at 41 k-points) on 16 vCPUs (Intel Xeon).", "r²SCAN+U+rVV10 single point with band energies (10 atoms, 25 k-points, bands at 12 k-points, spin-polarised): 25 s on 4 vCPUs (Intel Xeon).", "r²SCAN+U+rVV10+SOC single point with band energies, 2 runs (10 atoms, 25 k-points): 24 s (bands at 12 k-points) and 29 s (with a search for the band edges over many further k-points) on 16 vCPUs (Intel Xeon).", "Together these used 98 vCPU-minutes."]}}